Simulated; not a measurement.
{"material": "amorphous Si₆₂C₃₈ at 2.430 g/cm³", "nominal_atomic_percent": {"C": 38.0, "Si": 62.0}, "how_its_cells_were_made": "Learned potentials (NEPs) cooled 6 melts of about 100 atoms (starting temperature 3300 to 3500 K) at 7.7 to 120 K/ps, at the stated density. Of several coolings of each, the amorphous one of lowest energy was annealed by the learned potential PET-MAD. The amorphous ones were 6 from the NEP fitted to PBEsol. VASP, in r²SCAN+rVV10 without spin, then relaxed each glass's atoms at 0 K. Springs hindered gas molecules from forming while it was hot. The density is an input. So fast a quench leaves far more dangling bonds than a real film has, and the composition may really crystallise or unmix.", "cell": "Number 4 of 6. One cell's values scatter about the glass's.", "atoms_in_the_cell": {"C": 38, "Si": 62}, "structure": {"method": "A learned potential's quench, last relaxed in r²SCAN+rVV10 by our DFT code.", "cubic_cell_side_angstrom": 11.452, "positions_angstrom": {"C": [[0.7, 4.55, 3.23], [3.15, 6.1, 7.3], [1.01, 9.43, 9.28], [4.92, 1.15, 4.63], [3.1, 4.7, 9.88], [3.28, 3.89, 5.05], [2.69, 2.62, 0.66], [3.45, 1.47, 9.47], [9.97, 3.18, 7.67], [7.23, 3.61, 8.99], [9.89, 7.93, 11.05], [6.7, 3.09, 2.99], [9.32, 2.26, 10.39], [0.29, 0.9, 8.64], [0.71, 6.41, 9.13], [0.66, 2.31, 5.27], [0.22, 3.44, 10.47], [9.71, 0.56, 6.07], [1.58, 3.62, 7.79], [9.79, 7.95, 7.99], [9.5, 3.07, 3.94], [1.15, 8.27, 6.56], [7.7, 0.17, 4.02], [11.41, 5.6, 6.13], [7.4, 2.67, 5.91], [5.72, 6.16, 9.1], [9.32, 5.43, 9.93], [4.65, 3.19, 7.36], [7.39, 1.08, 8.14], [3.33, 7.95, 9.98], [8.19, 1.2, 1.34], [1.44, 0.27, 11.41], [8.27, 5.53, 6.78], [5.32, 4.5, 0.46], [11.05, 1.95, 1.61], [2.87, 0.98, 6.85], [10.37, 10.97, 11.19], [9.34, 4.2, 1.39]], "Si": [[8.73, 4.51, 8.36], [3.26, 2.37, 2.41], [5.49, 3.0, 1.61], [1.94, 1.79, 8.25], [11.15, 11.36, 7.09], [10.71, 3.63, 2.55], [7.83, 8.57, 8.24], [1.77, 3.35, 4.09], [6.6, 6.61, 7.36], [3.96, 0.08, 8.21], [10.47, 1.63, 4.66], [1.43, 7.82, 10.23], [2.33, 10.27, 4.45], [9.66, 8.56, 4.77], [10.7, 2.35, 9.19], [0.64, 8.42, 4.75], [4.82, 10.99, 0.92], [8.2, 4.21, 5.24], [9.19, 9.6, 0.1], [8.41, 5.78, 1.91], [8.39, 10.75, 5.46], [6.91, 10.82, 7.51], [3.16, 0.94, 11.25], [1.31, 4.58, 9.43], [0.34, 10.52, 1.02], [10.06, 7.19, 2.88], [11.36, 9.12, 7.73], [0.23, 6.01, 4.22], [4.36, 6.93, 6.07], [5.93, 4.47, 10.01], [0.92, 2.17, 0.33], [9.74, 1.19, 0.35], [4.63, 8.3, 11.4], [0.43, 11.08, 10.0], [2.9, 9.45, 8.76], [10.36, 6.91, 9.47], [4.42, 5.34, 4.16], [4.37, 5.96, 1.49], [6.76, 4.89, 3.58], [3.17, 4.3, 6.89], [4.01, 0.22, 3.29], [6.43, 2.76, 7.5], [9.71, 6.75, 6.46], [10.94, 0.4, 2.73], [2.95, 8.92, 6.39], [1.25, 6.55, 7.25], [4.19, 3.18, 9.22], [9.89, 3.98, 11.03], [1.45, 0.57, 5.75], [8.73, 1.83, 6.96], [6.55, 1.18, 0.39], [3.39, 4.33, 0.2], [6.67, 1.7, 4.38], [11.37, 8.04, 0.85], [0.08, 3.68, 6.63], [6.58, 7.57, 10.11], [8.39, 2.8, 2.36], [3.83, 6.29, 9.08], [7.61, 1.93, 9.77], [8.55, 11.29, 2.5], [8.43, 6.65, 11.17], [4.01, 2.13, 5.88]]}}, "density": {"method": "It's an input.", "g_per_cm3": 2.43}, "pressure": {"method": "The static pressure at that density, in r²SCAN+rVV10 by our DFT code.", "known_error": "It was within 1.5 GPa of VASP's in 19 films. It depends on the quench, and isn't a prediction of a deposited film's stress.", "gpa": -5.8}, "thermal_conductivity": {"method": "Calculated by the harmonic theory of Allen and Feldman, in r²SCAN+rVV10 without spin, by our plane-wave PAW DFT code. That relaxed the cell's atoms again at its volume, to 0.003 eV/Å, and found its force constants by perturbation theory, at 500 eV and the k-point (¼, ¼, ¼). They were interpolated to 4×4×4 wavevectors. The long-ranged forces of the Born charges are left out in this cell, where the filled and empty levels at that k-point, which may be a defect's, lie within 0.5 eV, and the levels there are smeared by 0.05 eV. A mode's diffusivity sums its couplings to the others by the heat flux, and we gave that sum's delta function a Gaussian's standard deviation of 1.4 meV, which is four spacings of the lower half of the modes. The modes have Bose–Einstein statistics, and the structure is frozen at every temperature. Anharmonicity, the long free paths of sound waves, any electrons' heat and a film's interfaces are left out.", "known_error": "It failed its check, and can read far too low. For 17 films of silicon nitride, silicon and carbon at room temperature, it gave a median 0.7 of the measured value, and 0.4 to 1.0 for eight in ten. It told them apart no better than one constant does. Hydrogenated silicon came out at a third of the measured value, and a bulk diamond-like carbon at under a tenth. Three carbon films read 0.8 to 1.5 at room temperature, and 0.4 to 0.9 at 100 K.", "cautions": ["Some of these results are doubtful; see the notes after them."], "at_300_k_w_per_m_k": 0.832, "along_x_y_and_z_at_300_k_w_per_m_k": [0.865, 0.775, 0.854], "by_temperature_w_per_m_k": {"100 K": 0.393, "150 K": 0.58, "200 K": 0.701, "250 K": 0.779, "300 K": 0.832, "400 K": 0.893, "500 K": 0.927, "600 K": 0.946}, "notes_on_the_results": {"cautions": ["In this cell, halving or doubling the Gaussian changes the value at 100 K by 19%."]}}, "notes_on_the_results": {"remarks": ["The cells that count have small voids, as 2% of their volume lies over 2.5 Å from any atom."]}, "run_times": ["r²SCAN+rVV10 relaxation, perturbation theory and Allen–Feldman sums in our DFT code (100 atoms): 464 s on 16 vCPUs (AMD EPYC)."]}